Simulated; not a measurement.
{"defect": "interstitial H", "place": "1.2 Å into the amorphous Al₂O₃ from interface 1, bixbyite In₂O₃(001) under amorphous Al₂O₃", "stack": "amorphous Al₂O₃ on bixbyite In₂O₃(001)", "series": ["interstitial H in a stack of amorphous Al₂O₃ on bixbyite In₂O₃(001), by its depth at interface 1, bixbyite In₂O₃(001) under amorphous Al₂O₃"], "model": "The clean cell has 230 atoms and is 10.2 × 10.2 Å in the plane. It repeats 15 Å of bixbyite In₂O₃ and 12 Å of amorphous Al₂O₃, with no vacuum. The periodic stack has 15 Å of bixbyite In₂O₃(001), at its own lattice, and 12 Å of amorphous Al₂O₃, with two abrupt interfaces and no hydrogen. The glass was melted and quenched between the crystal's faces, with springs to keep the crystal whole, on the learned potential NEP89, and then annealed on the learned potential PET-MAD, while a restraint kept the layers from polarising along the normal. This one was chosen from 8 that r²SCAN relaxed, by their energies, gaps, built-in fields and odd coordinations. r²SCAN aged it by keeping whichever of 140 local disturbances lowered it, and relaxed its atoms and its period. It is one model of many possible local structures. The disorder of so small a cell leaves a built-in field of about 0.5 V/nm in the film, in HSE06, which shifts its levels with depth.", "method": "Plane-wave PAW DFT in our DFT code, with waves that fade out about a cutoff of 510 eV and end at 561, the one k-point (¼, ¼, ¼) and 0.01 eV of Gaussian smearing. The meta-GGA r²SCAN and the screened hybrid HSE06 each relaxed all the atoms, at a fixed lattice. The learned potential PET-MAD, which knows no charge, relaxed 70 starts near this site and proposed 26 forms. Rough neutral single points, and then the relaxed states' orbitals, suggested which charges could be stable with the Fermi level between about -0.2 and 4.2 eV on HSE06's scale below. No charge past ±4 was tried, nor past ±2 in a cell that differs from the clean one only by an O atom or an added H. r²SCAN relaxed the likeliest forms, and some that were built by rule, with the charge +1, 0 or −1. In each charge that it held, it also relaxed any new form among the lowest two that another learned potential found from those forms and 32 or more distortions. That search had two rounds, whose starts and forms are counted together, repeats included. The second had more and other distortions, and handed up to twice as many forms to r²SCAN. HSE06 relaxed the lowest of them and further starts, with the charge +1, 0 or −1. Each charge's lowest state was then solved again, in every functional, with a free spin and a search for lower electronic states. A charge counts only if it stays at the defect. Its periodic images are removed by this study's own solution of Komsa and Pasquarello's model, with a Gaussian charge and a fitted dipole between layers of calculated permittivity, lined up at the far atoms. As a check, HSE06 relaxed each state again in a cell of twice the area, without that search. A layer's band edges are calculated apart, in the same functional on a k-mesh, and lined up by the potential at its inner atoms. They are the bulk material's, and lack a thin layer's confinement, though a monolayer's are those of the lone sheet. A crystal's have r²SCAN's shift from spin–orbit coupling, which nothing else has, and a glass's lie in the tails of its bands. No energy has vibrations or temperature.", "known_errors": "Against 10 measured levels of dangling bonds at Si and SiC under SiO₂, HSE06 was 0.58 eV off on average (28% of the gap). That failed our check, as it did no better between like cases than predicting no change. On Si its +1/0 levels were on average 0.31 eV too low (28%), and its 0/−1 levels 0.13 eV too high (12%). On SiC those of a C adatom over a second-layer C, which may not be the measured centre, were 2.01 eV too high (62%). Against 46 measured levels of main-group defects in bulk crystals, placed in the middle of such stacks' channels, HSE06 gave a value for 43, and was 0.13 eV off on average (7% of the gap). That missed our marks, but beat predicting no change between like cases. Against 24 measured levels of transition metals placed likewise, HSE06 was 0.18 eV off on average (13% of the gap). That passed our check. Against 9 measured levels in insulators, which are less surely assigned, HSE06 gave a value for 7, and was 0.54 eV off on average (8% of the insulator's calculated gap), mostly too low. That missed our marks, but beat predicting no change between like cases. Against 36 measured valence offsets at insulators, HSE06 was 0.73 eV off on average (36% of their size), mostly too low. That missed our marks, but beat predicting no change between like cases. HSE06's isotropic hyperfine couplings were a median of 22% from 9 measured ones. That missed our marks, but beat predicting no change between like cases. A 4×4 k-mesh moved r²SCAN's formation energies of seven defects by up to 0.03 eV (about 1%) in a stack on Si that is 12 Å wide, and a Si vacancy's by 0.18 eV (about 5%) in one of 11 Å. The search for forms had one round unless the method says two, and it can miss a lower one, above all in a glass. After one round, a harder search put some charge over 0.1 eV lower in r²SCAN in 18 of 70 random defects, by 0.55 eV on average (19% of those formation energies) and up to 1.3. After two, a third round did so in 8 of 50 others, by 0.47 eV on average (23% of those formation energies) and up to 1.0. A state with fewer than two unpaired electrons had our DFT code's light search for lower electronic states, and its standard one lowered none of 180 such states. In 139 defects, VASP's r²SCAN levels on the same structures differed by 0.02 eV on average (0.8% of the first layer's HSE06 gap).", "notes": ["The defect may have further levels in its own layer's wider gap, since a charge whose orbital lies in the bands of bixbyite In₂O₃ can't be kept on it here.", "In charge −1 it lies 1.3 Å into the bixbyite In₂O₃ from interface 1, bixbyite In₂O₃(001) under amorphous Al₂O₃.", "At a level outside the gap of bixbyite In₂O₃, one of the two charges would in time give its carrier to those bands. It stays at the defect here, since this thin cell's gap is wider or its own atoms hold it.", "In the cell of twice the area, the stack rearranged far from the defect in charge −1, so that gives no check."], "conventions": "Edges, levels and orbitals count from each functional's own valence edge of bixbyite In₂O₃, where that layer comes nearest to the defect. A formation energy has the Fermi level there, and exchanges atoms with H₂ molecules. Atoms keep their numbers in the clean stack. The near atoms' places count from the defect's centre, with z across the layers. Each is at its periodic image nearest that, so a bond may cross the cell's edge. An IAO charge is an atom's charge in our DFT code's intrinsic atomic orbitals. A distortion includes any shift of whole layers against each other, which so small a cell can exaggerate.", "band_edges_eV": {"HSE06": {"bixbyite In₂O₃": {"valence": 0.0, "conduction": 2.6}, "amorphous Al₂O₃": {"valence": -0.13, "conduction": 5.31}}, "HISS": {"bixbyite In₂O₃": {"valence": 0.0, "conduction": 3.55}, "amorphous Al₂O₃": {"valence": -0.21, "conduction": 6.3}}, "TASK": {"bixbyite In₂O₃": {"valence": 0.0, "conduction": 2.67}, "amorphous Al₂O₃": {"valence": -0.08, "conduction": 6.04}}, "r²SCAN": {"bixbyite In₂O₃": {"valence": 0.0, "conduction": 1.67}, "amorphous Al₂O₃": {"valence": -0.01, "conduction": 4.37}}, "G₀W₀ from HSE06, in the bulk crystal, on HSE06's scale, with no like correction to the defect's levels": {"known_error": "G₀W₀'s edges aren't shown to be better than the hybrids'. It has no vertex terms or vibrations, its gap of Si is 1.41 eV, or 26% over the 1.12 measured at room temperature, and a start from r²SCAN made seven crystals' gaps 6 to 15% narrower.", "bixbyite In₂O₃": {"valence": -0.86, "conduction": 2.54}}}, "lowest held charges as the Fermi level rises through the gap of bixbyite In₂O₃": {"HSE06": ["+1"], "HISS": ["+1"], "TASK": ["+1"], "r²SCAN": ["+1"]}, "charge_transition_levels": [{"charges": "+1/0", "eV": {"HSE06": 5.83, "HISS": 6.5, "TASK": 5.3, "r²SCAN": 4.86}, "against bixbyite In₂O₃": {"over the conduction edge": ["HSE06", "HISS", "TASK", "r²SCAN"]}, "in_HSE06": {"both_charges_can_be_the_lowest": false, "mass_weighted_distortion_angstrom_root_u": 3.8, "note": "The two charges differ in their bonds, so the distortion and any relaxation energy include that rebonding, which may have a barrier.", "from the edges of bixbyite In₂O₃, eV": {"over_valence": 5.83, "under_conduction": -3.23}, "from the edges of amorphous Al₂O₃, eV": {"over_valence": 5.96, "under_conduction": -0.52}, "at the fixed atoms of charge 0": {"vertical_level_eV": 0.59, "relaxation_energy_eV": 5.24}, "eV in a cell of twice the area": 5.81}}, {"charges": "+1/−1", "eV": {"HSE06": 3.81, "HISS": 4.41, "TASK": 3.19, "r²SCAN": 2.97}, "against bixbyite In₂O₃": {"over the conduction edge": ["HSE06", "HISS", "TASK", "r²SCAN"]}, "in_HSE06": {"both_charges_can_be_the_lowest": true, "note": "The two charges differ in their bonds, so the distortion and any relaxation energy include that rebonding, which may have a barrier.", "from the edges of bixbyite In₂O₃, eV": {"over_valence": 3.81, "under_conduction": -1.21}, "from the edges of amorphous Al₂O₃, eV": {"over_valence": 3.93, "under_conduction": 1.5}}}, {"charges": "0/−1", "eV": {"HSE06": 1.78, "HISS": 2.31, "TASK": 1.07, "r²SCAN": 1.07}, "against bixbyite In₂O₃": {"in the gap": ["HSE06", "HISS", "TASK", "r²SCAN"]}, "in_HSE06": {"both_charges_can_be_the_lowest": false, "note": "The two charges differ in their bonds, so the distortion and any relaxation energy include that rebonding, which may have a barrier.", "from the edges of bixbyite In₂O₃, eV": {"over_valence": 1.78, "under_conduction": 0.82}, "from the edges of amorphous Al₂O₃, eV": {"over_valence": 1.91, "under_conduction": 3.53}}}], "U = E(q+1) + E(q−1) − 2E(q), in eV, by q": {"0": {"HSE06": -4.05, "HISS": -4.19, "TASK": -4.23, "r²SCAN": -3.79}}, "charge_states": [{"charge": "+1", "formation_energy_eV": {"HSE06": -3.44, "HISS": -4.03, "r²SCAN": -2.61}, "in_HSE06": {"net_spin_moment_mu_B": 0, "atoms": [{"atom": "H231", "bonds_angstrom": {"O216": 0.987}, "iao_charge": 0.37}, {"atom": "In47", "bonds_angstrom": {"O98": 2.074, "O205": 2.08, "O99": 2.129, "O219": 2.159, "O118": 2.226}, "iao_charge": 1.26, "iao_charge_in_the_clean_stack": 1.26}, {"atom": "O216", "bonds_angstrom": {"H231": 0.987, "Al127": 1.781, "In44": 2.349}, "bond_angles_degrees": [96.8, 103.1, 158.5], "iao_charge": -0.79, "iao_charge_in_the_clean_stack": -0.88}], "new_bonds_angstrom": {"O216–H231": 0.99}, "broken_bonds_angstrom": {"In47–O216": 2.83}, "largest_move_of_a_host_atom_angstrom": {"within 5 Å": 0.5, "beyond": 0.08}, "included_correction_for_periodic_images_eV": 0.06, "near_atoms_angstrom": {"O216": [1.02, -0.16, -0.65], "H231": [1.34, 0.46, 0.05], "Al127": [1.24, -1.76, 0.11], "Al121": [-1.66, -1.49, 0.09], "O180": [-1.86, -0.3, 1.44], "O188": [-0.14, -2.4, 0.95], "O194": [-0.83, -2.12, -1.38], "O117": [-2.6, -0.13, -0.95], "O224": [2.32, 1.17, 1.09], "In44": [0.77, 1.43, -2.35], "O172": [-0.52, 2.69, -1.24], "Al156": [-3.05, 0.87, 0.49], "O217": [-0.57, 1.6, 2.77], "Al161": [1.13, 1.9, 2.4], "O116": [2.71, -1.53, 1.18], "Al133": [-1.4, -0.2, 3.22], "O230": [1.5, 0.2, 3.17], "O118": [2.0, -2.74, -1.15], "O99": [2.05, -0.06, -3.45], "In47": [3.25, -1.15, -2.08], "O205": [4.17, 0.56, -1.32], "O219": [4.64, -2.29, -0.87], "O98": [4.08, -2.31, -3.58]}}, "change of HSE06's formation energy in a cell of twice the area, eV": 0.02, "higher_forms_without_the_electronic_search": {"r²SCAN": [{"eV_higher": 0.23, "net_spin_moment_mu_B": 0, "new_bonds_angstrom": {"O216–H231": 1.0}, "broken_bonds_angstrom": {"In47–O216": 2.67}}, {"eV_higher": 0.28, "net_spin_moment_mu_B": 0, "new_bonds_angstrom": {"O172–H231": 0.98}, "broken_bonds_angstrom": {"Al156–O206": 2.77}}, {"eV_higher": 0.41, "net_spin_moment_mu_B": 0, "new_bonds_angstrom": {"O117–H231": 0.99}}, {"eV_higher": 0.73, "net_spin_moment_mu_B": 0, "new_bonds_angstrom": {"O102–H231": 0.98}, "broken_bonds_angstrom": {"In35–O102": 2.84}}]}}, {"charge": "0", "formation_energy_eV": {"HSE06": 2.39, "HISS": 2.47, "r²SCAN": 2.25}, "in_HSE06": {"net_spin_moment_mu_B": 1, "atoms": [{"atom": "H231", "bonds_angstrom": {}, "iao_charge": 0.04}], "largest_move_of_a_host_atom_angstrom": {"within 5 Å": 0.1, "beyond": 0.02}, "hirshfeld_spins": {"H231": 0.41, "O216": 0.21, "Al121": 0.07}, "hyperfine_couplings_MHz": [{"atom": "H231", "isotope": "H-1", "isotropic": 1035.3, "principal_values": [1024.4, 1037.1, 1044.3]}, {"atom": "O216", "isotope": "O-17", "isotropic": -133.7, "principal_values": [-202.6, -99.6, -99.0]}, {"atom": "O180", "isotope": "O-17", "isotropic": -22.1, "principal_values": [-41.1, -12.7, -12.5]}, {"atom": "Al127", "isotope": "Al-27", "isotropic": -34.8, "principal_values": [-35.6, -35.1, -33.7]}], "localised_orbitals": [{"eV": 1.21, "spin": "up", "filling": 1.0, "share_on_the_near_atoms": 0.86, "largest_shares": {"H231": 0.4, "O216": 0.25, "O180": 0.09}}, {"eV": 4.45, "spin": "down", "filling": 0.0, "share_on_the_near_atoms": 0.46, "largest_shares": {"H231": 0.25, "O216": 0.09}}], "included_correction_for_periodic_images_eV": 0.0, "near_atoms_angstrom": {"H231": [0.0, 0.0, 0.0], "O216": [1.45, -0.22, -0.96], "Al127": [1.28, -1.65, 0.06], "Al121": [-1.62, -1.45, 0.11], "O180": [-1.93, -0.32, 1.49], "O188": [-0.08, -2.37, 0.94], "O194": [-0.85, -2.13, -1.38], "O117": [-2.58, -0.12, -0.93], "In44": [0.83, 1.39, -2.31], "O224": [2.37, 1.21, 1.17], "O172": [-0.52, 2.67, -1.23], "Al156": [-3.06, 0.88, 0.49], "O217": [-0.57, 1.58, 2.78], "Al161": [1.14, 1.89, 2.39], "O116": [2.73, -1.52, 1.2], "Al133": [-1.37, -0.2, 3.22], "O230": [1.51, 0.19, 3.21]}}, "change of HSE06's formation energy in a cell of twice the area, eV": 0.0, "higher_forms_without_the_electronic_search": {"r²SCAN": [{"eV_higher": 0.42, "net_spin_moment_mu_B": 1}]}}, {"charge": "−1", "formation_energy_eV": {"HSE06": 4.18, "HISS": 4.78, "r²SCAN": 3.32}, "in_HSE06": {"net_spin_moment_mu_B": 0, "atoms": [{"atom": "H231", "bonds_angstrom": {"In44": 1.854, "In48": 2.057}, "bond_angles_degrees": [161.5], "iao_charge": -0.22}, {"atom": "In44", "bonds_angstrom": {"H231": 1.854, "O227": 2.132, "O216": 2.178, "O102": 2.183, "O99": 2.241, "O88": 2.344}, "iao_charge": 1.17, "iao_charge_in_the_clean_stack": 1.28}, {"atom": "O172", "bonds_angstrom": {"Al151": 1.757, "Al156": 1.826, "In48": 2.197}, "bond_angles_degrees": [99.7, 104.1, 150.7], "iao_charge": -0.88, "iao_charge_in_the_clean_stack": -0.87}, {"atom": "In48", "bonds_angstrom": {"H231": 2.057, "O100": 2.09, "O97": 2.129, "O172": 2.197, "O206": 2.204, "O114": 2.322}, "iao_charge": 1.19, "iao_charge_in_the_clean_stack": 1.26}, {"atom": "O193", "bonds_angstrom": {"Al151": 1.763, "Al147": 1.791, "Al138": 2.001}, "bond_angles_degrees": [94.1, 125.3, 138.5], "iao_charge": -0.9, "iao_charge_in_the_clean_stack": -0.91}, {"atom": "Al128", "bonds_angstrom": {"O221": 1.752, "O213": 1.785, "O196": 1.787, "O228": 1.811}, "bond_angles_degrees": [94.1, 96.8, 100.4, 106.7, 128.7, 134.2], "iao_charge": 1.36, "iao_charge_in_the_clean_stack": 1.32}, {"atom": "O204", "bonds_angstrom": {"Al150": 1.828, "Al157": 1.888, "Al139": 1.994}, "bond_angles_degrees": [91.9, 96.6, 166.2], "iao_charge": -0.9, "iao_charge_in_the_clean_stack": -0.88}, {"atom": "Al133", "bonds_angstrom": {"O180": 1.875, "O217": 1.876, "O210": 1.905, "O165": 1.957, "O221": 1.986}, "iao_charge": 1.32, "iao_charge_in_the_clean_stack": 1.32}], "new_bonds_angstrom": {"In44–H231": 1.85, "In48–H231": 2.06, "Al138–O193": 2.0, "Al139–O204": 1.99, "Al156–O172": 1.83, "Al159–O171": 1.99}, "broken_bonds_angstrom": {"In44–O172": 3.46, "In48–O193": 3.47, "Al128–O204": 2.84, "Al133–O196": 2.91, "Al156–O171": 3.36}, "largest_move_of_a_host_atom_angstrom": {"within 5 Å": 1.3, "beyond": 0.73}, "localised_orbitals": [{"eV": 0.58, "spin": "both", "filling": 1.0, "share_on_the_near_atoms": 0.82, "largest_shares": {"H231": 0.34, "O102": 0.12, "O172": 0.1, "O88": 0.06}}], "included_correction_for_periodic_images_eV": -0.1, "near_atoms_angstrom": {"O216": [1.39, -0.28, -1.04], "O180": [-1.58, 0.07, 1.31], "Al127": [1.29, -1.62, 0.08], "Al121": [-1.66, -1.26, 0.1], "O188": [-0.14, -2.1, 0.95], "O117": [-2.52, 0.19, -1.0], "O194": [-1.02, -2.13, -1.36], "Al156": [-2.38, 1.52, 0.25], "O224": [2.36, 1.27, 1.09], "In44": [0.91, 1.35, -2.41], "O172": [-1.23, 2.88, -0.17], "Al133": [-0.98, 0.0, 3.09], "Al161": [1.23, 1.94, 2.35], "O116": [2.72, -1.54, 1.17], "O230": [1.49, 0.13, 3.02], "O217": [-0.49, 1.8, 2.85], "H231": [-0.39, 2.66, -2.45], "O102": [-0.62, 0.37, -3.61], "O227": [2.34, 2.56, -1.39], "O210": [-0.55, -1.82, 3.43], "Al138": [-0.68, -3.26, 2.23], "Al151": [-0.17, 4.2, 0.32], "O99": [2.15, -0.05, -3.64], "O206": [-3.69, 2.71, -0.92], "In48": [-2.08, 3.75, -2.0], "O221": [-2.57, 0.87, 3.9], "O193": [-1.16, -4.58, 0.8], "O165": [-0.33, -0.03, 4.93], "Al147": [-2.86, -4.04, 0.7], "O88": [1.75, 2.74, -4.1], "O100": [-2.97, 2.74, -3.6], "O196": [-2.94, -1.62, 4.5], "Al150": [-1.11, -2.16, 5.25], "O114": [-3.45, -4.83, -1.0], "O97": [-1.09, -5.06, -3.33], "Al128": [-3.2, -0.02, 5.27], "O228": [-2.34, 0.91, 6.56], "O204": [-1.89, -1.95, 6.89], "O213": [-4.89, -0.19, 5.81], "Al157": [-2.83, -3.59, 6.71], "Al139": [-2.3, -1.66, 8.82]}}, "higher_forms_without_the_electronic_search": {"r²SCAN": [{"eV_higher": 0.69, "net_spin_moment_mu_B": 0, "new_bonds_angstrom": {"Al121–H231": 1.79, "Al127–H231": 1.71}}, {"eV_higher": 0.84, "net_spin_moment_mu_B": 0, "new_bonds_angstrom": {"Al133–O230": 2.1, "Al139–O204": 1.99, "Al156–H231": 1.66}, "broken_bonds_angstrom": {"Al128–O204": 2.78, "Al133–O196": 2.93}}, {"eV_higher": 1.12, "net_spin_moment_mu_B": 0, "new_bonds_angstrom": {"In44–H231": 1.86, "Al138–O193": 2.17, "Al139–O204": 1.99}, "broken_bonds_angstrom": {"In44–O88": 2.97, "In44–O99": 2.87, "In48–O193": 3.31, "Al128–O204": 2.82, "Al133–O196": 2.72}}, {"eV_higher": 1.52, "net_spin_moment_mu_B": 0, "new_bonds_angstrom": {"In42–H231": 2.0, "In46–H231": 1.91, "O117–Al160": 1.97, "Al133–O230": 2.08, "Al139–O204": 2.02}, "broken_bonds_angstrom": {"Al128–O204": 2.73, "Al133–O196": 2.98}}]}}], "agreement_of_the_functionals": {"formation_energies_of_one_sign": "3 of 3"}, "run_times": ["r²SCAN relaxation in our DFT code, 26 runs (230 to 231 atoms): 63 to 568 s each on 16 vCPUs (AMD EPYC, AMD EPYC 9755, Intel Xeon, Intel Xeon 6975P-C).", "search of the defect's forms with the learned potential PET-MAD, 2 runs (231 atoms): 272 to 435 s each on 16 vCPUs (AMD EPYC).", "r²SCAN single point with a search for lower states in our DFT code, 5 runs (230 to 231 atoms): 100 to 134 s each on 16 vCPUs (AMD EPYC).", "r²SCAN rough single points on the proposed forms in our DFT code, 4 runs (231 atoms): 36 to 182 s each on 16 vCPUs (Intel Xeon, Intel Xeon 6975P-C).", "r²SCAN relaxation in our DFT code, 9 runs (230 to 231 atoms): 10 to 19 s each on one H100.", "relaxations with a learned potential, and not DFT, 6 runs (231 atoms): 8 to 23 s each on one shared H100.", "HSE06 relaxation in our DFT code, 4 runs (230 to 231 atoms): 186 to 474 s each on 16 vCPUs (AMD EPYC).", "HSE06 single point with a search for lower states in our DFT code, 4 runs (230 to 231 atoms): 371 to 1,078 s each on 32 vCPUs (AMD EPYC, Intel Xeon).", "HISS single point with a search for lower states in our DFT code, 3 runs (231 atoms): 44 to 46 s each on one H100.", "HISS single point with a search for lower states in our DFT code (230 atoms): 462 s on 32 vCPUs (AMD EPYC).", "TASK single point with a search for lower states in our DFT code, 3 runs (231 atoms): 11 to 12 s each on one H100.", "TASK single point with a search for lower states in our DFT code (230 atoms): 94 s on 16 vCPUs (AMD EPYC).", "HSE06 single point with a search for lower states in our DFT code, 2 runs (231 atoms): 91 to 220 s each on one H100.", "HSE06 relaxation in our DFT code (460 atoms): 26 s on one H200.", "HSE06 relaxation in our DFT code, 3 runs (461 atoms): 32 to 52 s each on one H100."]}